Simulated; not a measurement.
{"formula": "Ca3Hf3MoN8", "space_group": "R-3m", "property": "refractive index and optical absorption", "method": {"name": "r²SCAN by independent particles, moved to HSE06's gap, without excitons, local fields, phonons or spin–orbit coupling", "program": "dft", "known_error": "In our tests on 54 crystals with direct gaps over 1.2 eV, it missed the refractive index measured below the gap by 3% on average, while Abbe numbers were about a quarter too high, and absorption near the edge was often only half the measured."}, "notes": ["The onsets share the error of HSE06's gap. In our tests on 150 semiconductors to which it gave 1 to 4 eV, HSE06 missed the measured gap by 0.3 eV on average, and was up to about 1 eV too narrow in ionic ones."], "caution": "Some of these results are doubtful; see the notes after them.", "values": {"refractive_index_at_long_wavelengths": 2.98, "electronic_permittivity": 8.85, "refractive_index_at_589_nm": 3.74, "refractive_index_at_589_nm_by_polarisation": {"across c": 3.94, "along c": 3.31}, "birefringence_at_long_wavelengths": 0.4, "birefringence_at_589_nm": 0.634, "abbe_number": null, "onset_of_direct_absorption_at_1_per_μm_eV": 1.55, "onset_above_band_gap_eV": 0.44, "onset_of_direct_absorption_at_10_per_μm_eV": 2.1, "direct_absorption_at_589_nm_per_μm": 10, "efficiency_of_an_ideal_solar_cell_0.5_μm_thick_by_direct_absorption_percent": 20.9}, "structure": {"cell": {"a": 6.405, "c": 16.821}, "sites": [["Ca", "9d", 0.5, 0, 0.5], ["Hf", "9e", 0.5, 0, 0], ["Mo", "3a", 0, 0, 0], ["N", "6c", 0, 0, 0.2626], ["N", "18h", 0.1563, 0.8437, 0.0664]], "relaxed_in": "r²SCAN", "starting_structure": "a calculated one from the Alexandria database"}, "ground_state": {"method": "r²SCAN", "program": "dft", "energy_above_hull_meV_per_atom": 85, "magnetic_order": "none"}, "notes_on_the_results": {"notes": ["Every transition is moved up by 0.57 eV, which makes the least direct gap 1.11 eV, as in HSE06. That is also its band gap.", "The transition across r²SCAN's least direct gap, at Γ, is weak: its Kane energy 2|p|²/m is 0.01 eV, as a mean over polarisations (0.02 across c and 0.00 along c). That is summed over the 2 transitions within about 0.03 eV of the lowest. The first transition at that point whose mean Kane energy is 1 eV or more lies 0.41 eV higher.", "Direct absorption that is under 1 per μm, but can still matter in a thick piece, begins at the least direct gap of 1.11 eV.", "The polarisations' onsets lie close together: their spread, from where one reaches 1 per μm to where all do, is 0.03 eV.", "Up to 8 eV, the mean ε₂, smoothed by 0.1 eV, has peaks of 11 at 2.6 eV, 6.0 at 4.3 eV and 6.6 at 5.4 eV.", "Light of 589 nm lies above the direct gap, so the index there is the real part of a complex one, which we haven't tested and which can change fast with the wavelength. The mean index rises by 0.0654 from 656 to 486 nm, for an Abbe number of 41.9, which doesn't count, since the crystal absorbs at or near those wavelengths.", "Sunlight (AM1.5G) offers 44.0 mA/cm² above the band gap of 1.11 eV, of which a film 500 nm thick on a mirror, with no reflection at its front, absorbs 28.2. With only the radiative loss of a perfect absorber with that gap, a film's efficiency would be 20.9%. That is as uncertain as the absorption near the edge.", "The shift exceeds the gap that it corrects, so the strength of the absorption near the edge is uncertain.", "Spin–orbit coupling, which is left out, narrows the least direct gap by 0.05 eV, and may move the onsets by as much.", "The remaining notes are on the crystal's structure and ground state.", "At its size, the gap in r²SCAN is typically 20 to 40% too narrow, by our tests, and can be under half the real one."]}, "run_times": {"this_property": ["HSE06 single point with band energies (15 atoms, 108 k-points, bands at 3 k-points): 43 s on 16 vCPUs (AMD EPYC).", "r²SCAN single point with independent-particle optics (15 atoms, 196 k-points, 160 bands, k·p interpolation between the k-points): 82 s on 4 vCPUs (AMD EPYC).", "r²SCAN single point with independent-particle optics (15 atoms, 196 k-points, 1 k-point for the optics, 55 empty bands): 26 s on 4 vCPUs (AMD EPYC).", "Together these used 19 vCPU-minutes."]}}